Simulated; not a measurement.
{"series": "Loss of X from SiX as a radical, in the gas", "what_changes": "the ligand X", "about": "These values are gathered from the members' own records, and the series may have further members that aren't given here. A pair of members is compared in the methods that have both. The methods disagree on it if two put it in opposite orders, each by more than any stated margin, and it's otherwise too close to tell if one is within that margin. Signs are counted likewise. A percentage is null where the mean size is within the margin. Agreement between methods doesn't show that they're right.", "quantities": [{"quantity": "the reaction's enthalpy at 298 K, in kJ/mol", "methods_and_checks": ["Single points, in Gaussian bases, on PBE0-D3(BJ) structures, with shared vibrational and spin–orbit terms. CCSD(T) is in a triple-zeta basis, with MP2's correction to quadruple zeta. A member may never have been made. The check that follows covers only the members that are marked as within it. On 36 measured main-group bond enthalpies (nearly all to H, halogens or alkyls, and none of them to Ga or In), ωB97M-V is off by a mean of 10 kJ/mol (3.1%), and passes the marks that were set beforehand."], "members": [{"member": "SiH (X = H)", "note": "It's within the check.", "ωB97M-V": 303.3, "PBE0-D3(BJ)": 291.5, "r²SCAN-D4": 294.3, "ωB97M(2)": 296.6, "CCSD(T)": 297.3}, {"member": "SiMe (X = Me)", "note": "It's within the check.", "ωB97M-V": 299.0, "PBE0-D3(BJ)": 293.5, "r²SCAN-D4": 279.9, "ωB97M(2)": 292.0, "CCSD(T)": 284.2}, {"member": "SiEt (X = Et)", "note": "It's within the check.", "ωB97M-V": 279.1, "PBE0-D3(BJ)": 272.9, "r²SCAN-D4": 258.6, "ωB97M(2)": 274.7, "CCSD(T)": 268.5}, {"member": "SiF (X = F)", "note": "It's within the check.", "ωB97M-V": 593.4, "PBE0-D3(BJ)": 575.6, "r²SCAN-D4": 584.8, "ωB97M(2)": 583.2, "CCSD(T)": 580.4}, {"member": "SiCl (X = Cl)", "note": "It's within the check.", "ωB97M-V": 434.1, "PBE0-D3(BJ)": 429.4, "r²SCAN-D4": 432.0, "ωB97M(2)": 421.6, "CCSD(T)": 413.7}, {"member": "SiBr (X = Br)", "note": "It's within the check.", "ωB97M-V": 360.1, "PBE0-D3(BJ)": 367.7, "r²SCAN-D4": 370.9, "ωB97M(2)": 359.2, "CCSD(T)": 353.5}, {"member": "SiI (X = I)", "note": "It's within the check.", "ωB97M-V": 291.0, "PBE0-D3(BJ)": 305.8, "r²SCAN-D4": 305.2, "ωB97M(2)": 294.2, "CCSD(T)": 290.4}, {"member": "Si(NMe2) (X = NMe2, dimethylamido)", "ωB97M-V": 385.6, "PBE0-D3(BJ)": 378.8, "r²SCAN-D4": 372.3, "ωB97M(2)": 386.0, "CCSD(T)": 381.7}, {"member": "Si(OH) (X = OH, hydroxo)", "ωB97M-V": 496.9, "PBE0-D3(BJ)": 483.2, "r²SCAN-D4": 485.4, "ωB97M(2)": 491.2, "CCSD(T)": 484.5}], "agreement": {"margin": 4.0, "all methods": {"on_each_member's_sign": {"agree": 9, "disagree": 0}, "on_each_pair's_order": {"agree": 32, "disagree": 2, "too_close_to_tell": 2}}, "PBE0-D3(BJ) against ωB97M-V": {"on_each_member's_sign": {"agree": 9, "disagree": 0}, "on_each_pair's_order": {"agree": 33, "disagree": 2, "too_close_to_tell": 1}, "mean_difference": -4.9, "mean_absolute_difference_as_percent_of_the_mean_size": 2.6, "mean_absolute_difference_in_changes_between_members_as_percent_of_their_mean_size": 9.4}, "r²SCAN-D4 against ωB97M-V": {"on_each_member's_sign": {"agree": 9, "disagree": 0}, "on_each_pair's_order": {"agree": 33, "disagree": 2, "too_close_to_tell": 1}, "mean_difference": -6.57, "mean_absolute_difference_as_percent_of_the_mean_size": 3.2, "mean_absolute_difference_in_changes_between_members_as_percent_of_their_mean_size": 11.4}, "ωB97M(2) against ωB97M-V": {"on_each_member's_sign": {"agree": 9, "disagree": 0}, "on_each_pair's_order": {"agree": 34, "disagree": 0, "too_close_to_tell": 2}, "mean_difference": -4.87, "mean_absolute_difference_as_percent_of_the_mean_size": 1.5, "mean_absolute_difference_in_changes_between_members_as_percent_of_their_mean_size": 4.9}, "CCSD(T) against ωB97M-V": {"on_each_member's_sign": {"agree": 9, "disagree": 0}, "on_each_pair's_order": {"agree": 35, "disagree": 1}, "mean_difference": -9.81, "mean_absolute_difference_as_percent_of_the_mean_size": 2.6, "mean_absolute_difference_in_changes_between_members_as_percent_of_their_mean_size": 5.9}}}, {"quantity": "the length of the bond that breaks, in Å", "methods_and_checks": ["Relaxed in PBE0-D3(BJ), in the DFT code. On 33 measured gas-phase bond lengths, PBE0-D3(BJ) is off by a mean of 0.009 Å (0.5%), and passes the marks that were set beforehand."], "members": [{"member": "SiH (X = H)", "PBE0-D3(BJ)": 1.531}, {"member": "SiMe (X = Me)", "PBE0-D3(BJ)": 1.888}, {"member": "SiEt (X = Et)", "PBE0-D3(BJ)": 1.89}, {"member": "SiF (X = F)", "PBE0-D3(BJ)": 1.612}, {"member": "SiCl (X = Cl)", "PBE0-D3(BJ)": 2.068}, {"member": "SiBr (X = Br)", "PBE0-D3(BJ)": 2.229}, {"member": "SiI (X = I)", "PBE0-D3(BJ)": 2.445}, {"member": "Si(NMe2) (X = NMe2, dimethylamido)", "PBE0-D3(BJ)": 1.71}, {"member": "Si(OH) (X = OH, hydroxo)", "PBE0-D3(BJ)": 1.65}]}]}